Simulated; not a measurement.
{"formula": "AlRhF6", "space_group": "R-3", "property": "elastic stiffness", "method": {"name": "r²SCAN, from the stresses under strains of about 1% with the atoms relaxed, at 0 K", "program": "dft", "known_error": "In our tests of r²SCAN on semiconductors and insulators without moments, the bulk modulus was typically 6% from the measured one (167 crystals), and the shear modulus 4%, mostly too high (57)."}, "notes": ["The constants are the independent ones, in Voigt's notation, with x along a and y in the plane of a and b.", "The first three moduli are a polycrystal's, as Hill's means of Reuss's and Voigt's bounds, and they give the sound speeds and the Debye temperature. The hydrostatic bulk modulus is a single crystal's, in the limit of zero pressure. The minimum conductivity is Cahill's estimate of what vibrations alone would carry in the same solid fully disordered, at high temperature, and isn't the crystal's.", "An elastically stable crystal can still have unstable vibrations.", "The remaining notes are on the crystal's structure and ground state.", "In our tests on compounds of Rh, Ir, Pd, Pt or Au with oxygen or a halogen, the gap in r²SCAN was typically 30 to 50% narrower than HSE06's, which may itself be too wide."], "caution": "Some of these results are doubtful; see the notes after them.", "structure": {"cell": {"a": 4.847, "c": 13.091}, "sites": [["Al", "3a", 0, 0, 0], ["Rh", "3b", 0, 0, 0.5], ["F", "18f", 0.0182, 0.3725, 0.7459]], "relaxed_in": "r²SCAN", "starting_structure": "a calculated one from the Alexandria database"}, "values": {"bulk_modulus_GPa": 55.3, "shear_modulus_GPa": 50.8, "young_modulus_GPa": 117, "poisson_ratio": 0.15, "elastically_stable": true, "elastic_constants_GPa": {"C11": 109, "C12": -6.5, "C13": 47.6, "C33": 141, "C44": 83.3, "C14": -38.1, "C15": -17.4}, "density_g_per_cm3": 4.56, "hydrostatic_bulk_modulus_GPa": 50.9, "bulk_modulus_bounds_GPa": [50.9, 59.6], "shear_modulus_bounds_GPa": [38.8, 62.8], "universal_anisotropy_index": 3.3, "bulk_over_shear_modulus": 1.09, "young_moduli_along_x_y_z_GPa": [71.6, 71.6, 97.1], "linear_compressibilities_along_x_y_z_per_TPa": [9.46, 9.46, 0.71], "longitudinal_sound_speed_km_per_s": 5.19, "transverse_sound_speed_km_per_s": 3.34, "mean_sound_speed_km_per_s": 3.67, "debye_temperature_K": 489, "minimum_lattice_thermal_conductivity_W_per_m_K": 1.3}, "ground_state": {"method": "r²SCAN", "program": "dft", "energy_above_hull_meV_per_atom": 40, "magnetic_order": "none"}, "notes_on_the_results": {"notes": ["The crystal is so anisotropic that its polycrystal's shear modulus, and what follows from that, is only a rough guide."]}, "run_times": {"this_property": ["r²SCAN relaxation in a fixed cell for the elastic constants, 4 runs (8 atoms, 6×6×6 k-mesh, 4 steps): 10 to 11 s each on 16 vCPUs (AMD EPYC), summing to 43 s.", "r²SCAN relaxation in a fixed cell for the elastic constants (8 atoms, 6×6×6 k-mesh, 2 steps): 10 s on 4 vCPUs (AMD EPYC).", "Together these used 12 vCPU-minutes."]}}